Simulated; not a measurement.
{"material": "amorphous Zn₇₁Ga₁₅W₁₄ oxide", "nominal_atomic_percent": {"Ga": 6.37, "O": 57.54, "W": 5.94, "Zn": 30.15}, "how_its_cells_were_made": "The learned potential PET-MAD-S 1.6 cooled 6 melts of about 99 atoms (starting temperature 2200 to 2700 K) at 48 to 60 K/ps, with its pressure corrected to DFT's, to 45% of their starting temperature, and then to 300 K in a few ps. VASP, in r²SCAN+rVV10 without spin, then relaxed each glass's atoms and volume at 0 K. Springs kept the hot anions from pairing. So fast a quench leaves more disorder than a real glass has, and the composition may really crystallise or unmix.", "cell": "Number 6 of 6. One cell's values scatter about the glass's.", "atoms_in_the_cell": {"Ga": 6, "O": 57, "W": 6, "Zn": 30}, "structure": {"method": "A learned potential's quench, last relaxed in r²SCAN+rVV10 by our DFT code.", "cubic_cell_side_angstrom": 10.736, "positions_angstrom": {"Ga": [[0.89, 0.96, 4.36], [3.0, 6.98, 7.67], [7.66, 7.52, 4.36], [8.42, 10.71, 1.35], [7.14, 3.13, 7.0], [0.44, 1.37, 10.3]], "O": [[5.74, 1.94, 6.62], [6.66, 8.43, 3.17], [3.95, 2.97, 2.11], [0.53, 2.51, 5.47], [7.39, 0.06, 10.53], [9.81, 0.83, 3.79], [8.75, 4.13, 9.8], [4.07, 10.21, 9.79], [7.84, 0.06, 5.73], [3.21, 8.04, 4.39], [6.23, 9.81, 7.94], [2.06, 6.05, 8.9], [1.14, 9.75, 3.8], [9.59, 3.82, 2.85], [7.23, 0.56, 2.65], [3.26, 3.33, 9.17], [5.99, 8.45, 0.32], [2.62, 0.61, 5.07], [4.7, 7.18, 8.41], [3.97, 6.51, 2.29], [8.11, 5.9, 3.68], [1.5, 1.96, 2.86], [7.83, 3.16, 5.24], [5.22, 4.87, 0.05], [3.47, 0.9, 7.56], [3.71, 2.97, 5.32], [8.04, 6.13, 0.7], [6.13, 4.63, 7.19], [5.16, 5.62, 4.7], [10.33, 6.58, 10.04], [9.21, 9.02, 1.54], [2.09, 0.86, 0.11], [0.56, 3.2, 10.27], [0.32, 10.35, 6.37], [10.48, 5.33, 5.24], [8.15, 2.13, 8.14], [9.71, 1.23, 0.7], [7.24, 7.02, 9.22], [3.01, 5.8, 6.23], [0.96, 3.95, 7.83], [0.25, 6.91, 2.26], [5.08, 1.87, 0.08], [2.74, 8.77, 7.27], [8.86, 5.85, 7.72], [6.17, 4.12, 2.62], [1.98, 8.43, 1.14], [2.27, 5.15, 3.85], [9.4, 8.16, 4.76], [8.93, 9.58, 8.32], [0.2, 0.81, 8.58], [0.67, 9.28, 9.7], [7.27, 2.96, 0.81], [0.15, 7.9, 7.36], [2.22, 4.93, 0.51], [4.16, 10.44, 2.13], [6.85, 7.63, 5.98], [5.06, 10.57, 5.12]], "W": [[10.68, 9.53, 8.04], [4.16, 1.24, 5.97], [5.46, 3.42, 1.06], [1.85, 4.33, 9.57], [8.77, 5.86, 9.58], [3.65, 6.32, 4.0]], "Zn": [[4.42, 9.27, 8.18], [7.4, 7.78, 1.49], [0.39, 2.19, 7.33], [5.45, 10.44, 0.43], [7.9, 1.38, 4.26], [7.62, 0.39, 7.67], [9.49, 10.06, 5.16], [10.48, 8.59, 3.11], [6.84, 4.61, 4.34], [1.33, 4.77, 6.14], [7.14, 9.03, 9.51], [8.11, 4.53, 1.77], [4.44, 4.47, 6.38], [3.65, 1.4, 9.51], [5.75, 10.13, 3.22], [6.41, 9.45, 6.03], [3.04, 1.27, 1.75], [2.73, 9.28, 2.72], [2.01, 6.51, 1.44], [10.11, 5.68, 3.34], [10.7, 8.07, 0.52], [9.73, 6.77, 6.28], [2.72, 3.29, 3.59], [9.73, 3.53, 4.87], [5.43, 6.75, 10.25], [2.1, 9.39, 5.57], [2.46, 9.62, 10.51], [10.38, 2.24, 2.22], [6.44, 6.54, 7.47], [8.07, 2.09, 10.07]]}}, "density": {"method": "The volume that VASP's r²SCAN+rVV10 gave after the learned potential's quench.", "known_error": "It was 4% from the measured density (root mean square) in 45 oxide glasses and dense films.", "g_per_cm3": 5.9}, "thermal_conductivity": {"method": "Calculated by the harmonic theory of Allen and Feldman, in r²SCAN+rVV10 without spin, by our plane-wave PAW DFT code. That relaxed the cell's atoms again at its volume, to 0.003 eV/Å, and found its force constants by perturbation theory, at 500 eV and Γ. They were interpolated to 4×4×4 wavevectors, with the long-ranged forces of the Born charges. A mode's diffusivity sums its couplings to the others by the heat flux, and we gave that sum's delta function a Gaussian's standard deviation of 0.96 meV, which is four spacings of the lower half of the modes. The modes have Bose–Einstein statistics, and the structure is frozen at every temperature. Anharmonicity, the long free paths of sound waves, any electrons' heat and a film's interfaces are left out.", "known_error": "It usually reads low, and it failed its check on films. For about 55 bulk oxide glasses at room temperature, it gave a median 0.8 of the measured value, and 0.65 to 1.1 for eight in ten. About a quarter of those were measured as diffusivities, which we multiplied by our own heat capacities. For 19 oxide and nitride films the median was 0.8 too, but that range was 0.5 to 1.6, and it predicted the changes between one laboratory's films no better than assuming none. In–Zn and In–Ga–Zn oxides read 0.45 to 0.75, and no oxide of Hf or Zr could be checked. Other temperatures are nearly unchecked, and the cold values can be much lower still, as Si₃N₄'s was at 100 K.", "at_300_k_w_per_m_k": 0.682, "along_x_y_and_z_at_300_k_w_per_m_k": [0.632, 0.73, 0.686], "by_temperature_w_per_m_k": {"100 K": 0.42, "150 K": 0.53, "200 K": 0.601, "250 K": 0.649, "300 K": 0.682, "400 K": 0.724, "500 K": 0.748, "600 K": 0.762}}, "dielectric_response": {"method": "Perturbation theory in r²SCAN+rVV10 by our DFT code, on a shifted 2×2×2 mesh, with the ions' part from the harmonic modes at Γ. One soft mode can dominate that part in a cell.", "known_error": "These weren't themselves checked against measurements. In 356 oxide cells both constants were a median 2% above those of a method in VASP, whose static constant erred by about 25% against measured oxides. That one was 1.6 to 1.8 times too high for five of nine films with much La or Zr, and only 0.4 to 0.6 of the four highest measured constants, those of Nb₂O₅, SrTa₂O₆, LaLuO₃ and a bismuth borate.", "electronic_dielectric_constant": 3.98, "static_dielectric_constant": 13.2, "mean_born_charges_e": {"Ga": 2.99, "O": -2.02, "W": 5.2, "Zn": 2.2}}, "run_times": ["r²SCAN+rVV10 relaxation, perturbation theory with a field and Allen–Feldman sums in our DFT code (99 atoms): 641 s on 16 vCPUs (AMD EPYC)."]}